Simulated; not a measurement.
{"formula": "La2Pd3GaAs4", "space_group": "P-4m2", "property": "relaxed structure and formation energy", "method": {"name": "r²SCAN", "program": "dft", "known_error": "On compounds other than oxides and halides in our tests, it missed measured formation enthalpies by 0.06 eV per atom and volumes by 1.6% on average. Its competing phases and elements may have used any of our builds. Put on one zero, their energies agreed within 0.13 meV per atom in nine of ten, but about one magnetic run in fifty ended in another state."}, "notes": ["A learned potential took the relaxation's first steps, and DFT finished it. No distortion of lower symmetry was looked for, except any that an order of spins or orbitals brings, so the crystal may be unstable against one.", "The hull is built from a list of measured and predicted phases of these elements, in the same method. Most of those were relaxed by a learned potential and then loosely by DFT, which in a few left the potential's cell as it was.", "In our tests the cohesive energies of 22 transition metals missed by 0.4 eV per atom on average, and a compound carries its elements' errors in proportion.", "The states at the Fermi level are averaged over about 0.1 eV.", "A label such as Pd1 counts that element's sites, in the structure's order.", "Our list of phases has no other structure of this formula, so none was compared."], "structure": {"cell": {"a": 4.547, "c": 9.768}, "sites": [["La", "2g", 0, 0.5, 0.2577], ["Pd", "1a", 0, 0, 0], ["Pd", "2g", 0, 0.5, 0.614], ["Ga", "1b", 0.5, 0.5, 0], ["As", "1c", 0.5, 0.5, 0.5], ["As", "1d", 0, 0, 0.5], ["As", "2g", 0, 0.5, 0.868]], "relaxed_in": "r²SCAN", "before_relaxation": {"source": "a calculated one from the Alexandria database", "space_group": "P-4m2", "cell": {"a": 4.548, "c": 9.925}, "sites": [["La", "2g", 0, 0.5, 0.259], ["Pd", "1a", 0, 0, 0], ["Pd", "2g", 0, 0.5, 0.6172], ["Ga", "1b", 0.5, 0.5, 0], ["As", "1c", 0.5, 0.5, 0.5], ["As", "1d", 0, 0, 0.5], ["As", "2g", 0, 0.5, 0.8662]]}}, "values": {"formation_energy_eV_per_atom": -0.899, "energy_above_hull_meV_per_atom": 133, "cohesive_energy_eV_per_atom": 4.35, "band_gap_eV": 0.0, "states_at_fermi_level_per_eV_per_atom": 0.47, "unenhanced_sommerfeld_coefficient_mJ_per_K2_per_mol_of_atoms": 1.11, "density_g_per_cm3": 7.95, "volume_Å3_per_atom": 20.2, "magnetic_order": "none", "dimensions_of_bonding": 3, "is_polar": false, "nearest_neighbours_Å": {"Pd–As": 2.48, "Ga–As": 2.61, "La–As": 3.28}, "neighbours": {"La": "8 As (4 at 3.28 and 4 at 3.44 Å), 7 Pd (2 at 3.39, 4 at 3.45 and 1 at 3.48 Å) and 2 Ga at 3.39 Å [1 more As at 3.81 Å]", "Pd1": "4 As at 2.61 Å, 4 Ga at 3.22 Å and 4 La at 3.39 Å [PdAs₄ tetrahedron, angles 104 to 121°]", "Pd2": "5 As (1 at 2.48 and 4 at 2.53 Å) and 5 La (4 at 3.45 and 1 at 3.48 Å) [distorted PdAs₅ square pyramid]", "Ga": "4 As at 2.61 Å, 4 Pd at 3.22 Å and 4 La at 3.39 Å [GaAs₄ tetrahedron, angles 104 to 121°]", "As1 and As2": "4 Pd at 2.53 Å and 4 La at 3.28 Å", "As3": "3 Pd (1 at 2.48 and 2 at 2.61 Å), 2 Ga at 2.61 Å and 4 La at 3.44 Å"}, "shortest_distances_of_other_pairs_Å": {"Pd–Pd": 3.91}, "lowest_mixture_of_other_formulas": [{"formula": "LaAs", "space_group": "Fm-3m", "share_of_atoms": 0.4, "formation_energy_eV_per_atom": -1.838, "structure_is_from": "the Materials Project"}, {"formula": "PdAs2", "space_group": "Pa-3", "share_of_atoms": 0.3, "formation_energy_eV_per_atom": -0.345, "structure_is_from": "the Materials Project"}, {"formula": "Pd2Ga", "space_group": "Pnma", "share_of_atoms": 0.3, "formation_energy_eV_per_atom": -0.645, "structure_is_from": "the Materials Project"}], "energy_above_that_mixture_meV_per_atom": 133}, "notes_on_the_results": {"notes": ["Through its 8 As, La shares faces with 4 La and 5 Pd, edges with 4 La, 2 Pd and 2 Ga, and corners with 4 La, 8 Pd and 4 Ga. Through its 4 As, Pd1 shares edges with 4 La and 4 Ga, and corners with 8 La and 8 Pd (Pd–As–Pd 120 to 121°). Through its 5 As, Pd2 shares faces with 5 La, edges with 4 Pd, and corners with 4 La, 6 Pd (Pd–As–Pd 120 to 128°) and 2 Ga. Through its 4 As, Ga shares edges with 4 La and 4 Pd, and corners with 8 La, 4 Pd and 4 Ga (Ga–As–Ga 121°).", "The formation energy is relative to double hcp La, fcc Pd (ferromagnetic in r²SCAN, unlike the real metal; the moments lower that metal by about 10 meV per Pd atom), α-Ga and black As (not its usual form).", "No lower state came from starting with parallel or opposed spins."]}, "run_times": {"relaxation_and_ground_state": ["The learned potential PET-MAD, first guess at the structure, which DFT may not use (10 atoms): 13 s on 4 vCPUs (AMD EPYC).", "r²SCAN single point, 9 runs (10 atoms): from 19 s (192 k-points, light settings) to 81 s (192 k-points, spin-polarised, light settings) on 4 vCPUs (Intel Xeon), summing to 6.5 min.", "r²SCAN single point, 3 runs (20 atoms, spin-polarised, light settings): from 19 s (98 k-points) to 40 s (96 k-points) on 16 vCPUs (Intel Xeon), summing to 89 s.", "r²SCAN relaxation (10 atoms, 192 k-points, 4 steps): 52 s on 4 vCPUs (Intel Xeon).", "r²SCAN relaxation (10 atoms, 432 k-points, 4 steps): 13 s on 16 vCPUs (AMD EPYC).", "r²SCAN single point with band energies (10 atoms, 216 k-points, bands at 121 k-points): 21 s on 16 vCPUs (Intel Xeon).", "Together these used 63 vCPU-minutes."]}}